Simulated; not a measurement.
{"formula": "Te", "space_group": "C2/m", "property": "surface energy and work function", "of": {"face": "(1 1 0)", "termination": "Te, with Te at 1.16 Å and Te at 2.32 Å beneath it as cut"}, "method": {"name": "r²SCAN+rVV10 on a slab", "program": "dft", "known_error": "In our r²SCAN tests, work functions were 0.2 eV too low on average and up to 0.7 (37 faces of 16 crystals), and five elements' mean surface energies within 21% of measurement; compounds' are untested."}, "notes": ["The surface stress is rough: in our test on one face of a metal, it went from 0.8 to 1.9 N/m with the mesh and the thickness.", "The cut breaks 15.5 Te–Te (3.04 to 3.41 Å) bonds per nm², for the two new faces together.", "The slab is bare and stoichiometric. A learned potential (PET-OMat) chose its cut and starting positions, from which r²SCAN+rVV10 relaxed it, with its middle held. A reconstruction may have been missed, and no other thickness was tried.", "The values leave out spin–orbit coupling."], "caution": "Some of these results are doubtful; see the notes after them.", "values": {"surface_energy_J_per_m2": null, "work_function_eV": 4.73, "tensile_surface_stress_averaged_over_directions_N_per_m": 0.6, "outer_atoms_move_out_from_slab_middle_A": {"Te": -0.01}}, "measured": ["Measured on Te (P3121): work function 4.95 eV.", "Measured on Te (P3121): work function 4.73 eV (approximate, photoelectric threshold)."], "structure": {"cell": {"a": 7.538, "b": 4.272, "c": 5.968, "beta": 90.81}, "sites": [["Te", "2a", 0, 0, 0], ["Te", "4i", 0.3119, 0, 0.3381]], "relaxed_in": "r²SCAN+rVV10", "starting_structure": "a calculated one from the Materials Project", "slab": {"atoms": 12, "thickness_A": 14.9, "surface_cell": {"a": 4.33, "b": 5.97, "gamma": 90.7}}}, "ground_state": {"method": "r²SCAN+rVV10", "program": "dft", "energy_above_hull_meV_per_atom": 58, "magnetic_order": "none"}, "notes_on_the_results": {"notes": ["Relaxed in a learned potential, the crystal would itself distort in this face's cell. That may have lowered the surface energy by up to 0.08 J/m², so it isn't given as a value. The slab's free planes may have distorted too, so its other values are less sure.", "The atoms of so soft a crystal can stay where the learned potential left them, with forces under the limit, so the outer atoms' moves are unsure.", "Another cut of this face, which the learned potential puts about as low or lower, wasn't calculated to the end or failed a check.", "The remaining notes are on the crystal's structure and ground state.", "The crystal lies 58 meV per atom above another structure of this formula, a measured one (COD 9008580) in space group P3_221, whose strongest bonds, judged by their lengths, form chains.", "Spin–orbit coupling takes the ground state's density of states at the Fermi level from 0.16 to 0.20 per eV per atom."]}, "run_times": {"this_property": ["The learned potential PET-OMat, first guess at the structure, which DFT may not use (3 atoms): 9 s on 4 vCPUs (AMD EPYC).", "The learned potential PET-OMat, screening and relaxations of candidate slabs, 3 runs (at most 112 atoms): from 27 s (1 face) to 95 s (13 faces) on 16 vCPUs (AMD EPYC), summing to 2.5 min.", "r²SCAN+rVV10 relaxation in a fixed cell, 5 runs (cell with vacuum): from 24 s to 45 s (both of those: 12 atoms, 63 k-points, 6 steps) on 16 vCPUs (AMD EPYC), summing to 2.7 min.", "r²SCAN+rVV10 single point, 9 runs: from 12 s (6 atoms, 1,144 k-points) to 41 s (24 atoms, 64 k-points, cell with vacuum) on 16 vCPUs (AMD EPYC), summing to 3.5 min.", "r²SCAN+rVV10 single point with band energies, 2 runs (12 atoms, 130 k-points, cell with vacuum): 28 s (bands at 33 k-points) and 53 s (bands at 46 k-points) on 16 vCPUs (AMD EPYC).", "Together these used 2.7 vCPU-hours.", "These runs were for 5 cuts of its faces together."]}}